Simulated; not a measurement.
{"formula": "SrIr4In6", "space_group": "I-42m", "property": "Bader charges", "method": {"name": "r²SCAN, with Bader's analysis of the density", "program": "our DFT code", "known_error": "In our tests on over 100 crystals, our DFT code's and VASP's mean charges of an element differed by 0.01 e in the median, and by about 0.3 e at most, in perchlorates, where our DFT code's match a calculation with all the electrons."}, "notes": ["A Bader charge is not an oxidation state: in a salt it's usually smaller, and in an alloy it also counts how the atoms share the space.", "Our own script averages the atoms' charges, and gives any maximum of the density on a bond between two like atoms of a non-metal or metalloid to those atoms.", "Electrons between the atoms, as in an electride, count as an atom's unless the density has a maximum there.", "The values leave out spin–orbit coupling."], "structure": {"cell": {"a": 6.981, "c": 9.975}, "sites": [["Sr", "2a", 0, 0, 0], ["Ir", "8i", 0.1647, 0.1647, 0.4223], ["In", "4c", 0, 0.5, 0], ["In", "8i", 0.1842, 0.1842, 0.7082]], "relaxed_in": "r²SCAN", "starting_structure": "a calculated one from the Alexandria database"}, "values": {"mean_charges_e": {"Sr": 1.39, "Ir": -1.12, "In": 0.52}, "mean_basin_volumes_Å3": {"Sr": 19.3, "Ir": 23.7, "In": 21.5}}, "ground_state": {"method": "r²SCAN", "program": "our DFT code", "energy_above_hull_meV_per_atom": 32, "magnetic_order": "none"}, "run_times": {"this_property": ["Our DFT code, r²SCAN single point with Bader charges (11 atoms, 7×7×7 k-mesh): 43 s on 4 vCPUs (AMD EPYC)."]}}